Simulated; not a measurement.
{"formula": "Nb6SI9", "space_group": "P-1", "property": "refractive index and optical absorption", "method": {"name": "r²SCAN+rVV10 by independent particles, moved to HSE06's gap, without excitons, local fields, phonons or spin–orbit coupling", "program": "dft", "known_error": "We have no test on magnets, and in our tests on 54 other crystals with direct gaps over 1.2 eV, it missed the refractive index measured below the gap by 3% on average."}, "notes": ["In a magnet one shift for all transitions is crude, and those within an ion's own shell, which colour many such crystals, are missing. Local fields would lower the index and the absorption most for light polarised perpendicular to its chains. If p, d or f levels of I form a band edge, spin–orbit coupling mixes them, which can brighten a weak or forbidden transition, though not one that parity forbids, and can shrink the spread between polarisations.", "Spin–orbit coupling, which is left out, may change the gap and this spectrum.", "The onsets share the error of HSE06's gap. In our one test on a magnet of a 4d or 5d metal HSE06's gap was about 2 eV wider than the measured one, and in 44 magnetic insulators of 3d metals it missed by 0.7 eV on average.", "Coordinates of k are in the reciprocal axes of the conventional cell.", "The remaining notes are on the crystal's structure and ground state.", "Without a U, the gap in r²SCAN+rVV10 of a compound with moments on an open d shell can be several times too narrow.", "r²SCAN+rVV10 can choose the wrong magnetic order, or give one to a crystal that really has none."], "caution": "Some of these results are doubtful; see the notes after them.", "values": {"refractive_index_at_long_wavelengths": 3.15, "electronic_permittivity": 9.94, "refractive_index_at_589_nm": 2.59, "refractive_index_at_589_nm_by_polarisation": {"at 60° from c": 2.41, "at 30° from c": 2.61, "at 26° from a": 2.86}, "birefringence_at_long_wavelengths": 0.823, "birefringence_at_589_nm": 0.454, "abbe_number": null, "onset_of_direct_absorption_at_1_per_μm_eV": 1.08, "onset_above_band_gap_eV": 0.03, "onset_of_direct_absorption_at_10_per_μm_eV": 1.35, "direct_absorption_at_589_nm_per_μm": 11, "efficiency_of_an_ideal_solar_cell_0.5_μm_thick_by_direct_absorption_percent": 31.1}, "structure": {"cell": {"a": 10.022, "b": 10.517, "c": 11.688, "alpha": 105.46, "beta": 104.46, "gamma": 112.39}, "sites": [["Nb", "2i", 0.0207, 0.3508, 0.4092], ["Nb", "2i", 0.1036, 0.4738, 0.6757], ["Nb", "2i", 0.2365, 0.6563, 0.527], ["Nb", "2i", 0.3163, 0.9856, 0.9271], ["Nb", "2i", 0.3902, 0.759, 0.9616], ["Nb", "2i", 0.4759, 0.0561, 0.1865], ["S", "2i", 0.2585, 0.745, 0.7495], ["I", "2i", -0.0024, 0.921, 0.7714], ["I", "2i", 0.1026, 0.8396, 0.4604], ["I", "2i", 0.1505, 0.5084, 0.2573], ["I", "2i", 0.1673, 0.8076, 0.058], ["I", "2i", 0.2445, 0.4425, 0.906], ["I", "2i", 0.3318, 0.4413, 0.5771], ["I", "2i", 0.361, 0.2495, 0.1183], ["I", "2i", 0.4224, 0.1579, 0.777], ["I", "2i", 0.4502, 0.14, 0.4309]], "relaxed_in": "r²SCAN+rVV10", "starting_structure": "a calculated one from the Materials Project"}, "ground_state": {"method": "r²SCAN+rVV10", "program": "dft", "energy_above_hull_meV_per_atom": 0, "magnetic_order": "ferrimagnetic"}, "notes_on_the_results": {"notes": ["Every transition is moved up by 0.47 eV, which makes the least direct gap 1.07 eV, as in HSE06. That is also its band gap, to within 0.02 eV.", "The transition across r²SCAN+rVV10's least direct gap, at the zone-boundary point k = (0.5, 0, −0.5), is weak: its Kane energy 2|p|²/m is 0.34 eV, as a mean over polarisations. That is summed over the 2 transitions within about 0.03 eV of the lowest. The first transition at that point whose mean Kane energy is 1 eV or more lies 1.93 eV higher.", "Some polarisation reaches 1 per μm at 1.07 eV, and at 1.18 eV all of them do, a spread of 0.11 eV. The first polarisation lies at 57° from c and the last at 26° from b, 89° apart.", "Up to 8 eV, the mean ε₂, smoothed by 0.1 eV, has peaks of 7.4 at 1.6 eV, 10 at 3.8 eV and 6.5 at 6.2 eV.", "Light of 589 nm lies above the direct gap, so the index there is the real part of a complex one, which we haven't tested and which can change fast with the wavelength. The mean index rises by 0.3839 from 656 to 486 nm, for an Abbe number of 4.2, which doesn't count, since the crystal absorbs at or near those wavelengths.", "Sunlight (AM1.5G) offers 45.7 mA/cm² above the band gap of 1.05 eV, of which a film 500 nm thick on a mirror, with no reflection at its front, absorbs 44.6. With only the radiative loss of a perfect absorber with that gap, a film's efficiency would be 31.1%.", "The remaining notes are on the crystal's structure and ground state.", "Its opposed Nb moments are equal, as in an antiferromagnet, and it counts as ferrimagnetic only because no symmetry relates their sites."]}, "run_times": {"this_property": ["HSE06 single point with band energies (32 atoms, 8 k-points, bands at 3 k-points, spin-polarised): 2.4 min on 32 vCPUs (AMD EPYC).", "PBEsol+U single point, 2 runs (32 atoms, 8 k-points, spin-polarised): 17 to 25 s each on 16 vCPUs (AMD EPYC).", "PBEsol+U search for the lowest filling of the orbitals (32 atoms, 8 k-points, spin-polarised, light settings): 69 s on 16 vCPUs (AMD EPYC).", "HSE06 single point (32 atoms, 8 k-points, spin-polarised): 98 s on 32 vCPUs (AMD EPYC).", "r²SCAN+rVV10 single point with independent-particle optics (32 atoms, 48 k-points, 471 bands, k·p interpolation between the k-points, spin-polarised): 7.0 min on 16 vCPUs (AMD EPYC).", "r²SCAN+rVV10 single point with independent-particle optics (32 atoms, 48 k-points, 1 k-point for the optics, 111 empty bands, spin-polarised): 8.1 min on 16 vCPUs (AMD EPYC).", "Together these used 6.7 vCPU-hours."]}}